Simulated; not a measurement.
{"formula": "MgCdZn2Te4", "space_group": "I-42m", "property": "point defect", "of": {"defect": "Al on Mg's site"}, "method": {"name": "HSE06 supercell at one k-point, with the atoms held where r²SCAN+rVV10 left them after a search in PBEsol, and corrected for its size", "program": "VASP 6.6.1, with our DFT code for the band gap and the permittivities, and pydefect 0.10.1 for the correction"}, "notes": ["Charges from +1 to −1 were calculated, in a supercell of 48 atoms whose images lie 11.7 Å apart. There, at one mean-value k-point, away from Γ, VASP relaxed 13 defect structures with PBEsol, and then, with r²SCAN+rVV10, the best at each charge that the defect held. A relaxation stops, often at its first step in the second functional, once it is predicted to gain under 4 meV more in the first or 8 meV in the second, and that gain is counted. One that runs out of steps may have up to 50 meV left. The size correction (after Kumagai and Oba) uses a static permittivity of 9.5 to 9.6 by axis.", "Only the nearest neighbours are listed, so longer bonds may be left out.", "A shallow level's depth isn't the hybrid's own, since the model takes its mass and permittivity from the study in r²SCAN.", "The remaining notes are on the crystal's structure and ground state.", "The gap in r²SCAN+rVV10 is typically 20 to 30% too narrow, by our tests.", "With spin–orbit coupling a gap in r²SCAN+rVV10 is usually too narrow, so it needn't be nearer the real one than the gap without."], "structure": {"cell": {"a": 6.249, "c": 12.684}, "sites": [["Mg", "2a", 0, 0, 0], ["Cd", "2b", 0, 0, 0.5], ["Zn", "4d", 0, 0.5, 0.25], ["Te", "8i", 0.2469, 0.2469, 0.134]], "relaxed_in": "r²SCAN+rVV10", "starting_structure": "a calculated one from the Alexandria database"}, "values": {"host_band_gap_eV": 2.24, "stable_charges": [1, 0], "transition_levels": [{"charges": "+1/0", "above_valence_band_eV": 2.22, "below_conduction_band_eV": 0.02, "kind": "shallow donor"}]}, "ground_state": {"method": "r²SCAN+rVV10", "program": "our DFT code", "energy_above_hull_meV_per_atom": 17, "magnetic_order": "none"}, "notes_on_the_results": {"notes": ["VASP then ran HSE06 on three of the defect's structures and on the perfect cell, with the atoms held. Those are the states that were stable in r²SCAN or might become so, and the hybrid hasn't tested any other charge. The valence-band top is the perfect cell's highest level, moved by r²SCAN's step from its k-point to the true top, and the gap of 2.2 eV is HSE06's by our DFT code. These values leave out spin–orbit coupling, which narrows the ground state's gap by 0.27 eV.", "As the Fermi level rises through the gap, the defect's charge goes from +1 to 0. (+1/0) is shallow: no deeper state of its electron was found, and a hydrogen-like model with a calculated band mass of 0.15 free-electron masses binds it by roughly 0.022 eV. No negative state was found to be stable in the gap (though the crossing (+1/−1) lies only 0.17 eV inside the conduction band).", "Counting from the valence-band top, the study from r²SCAN+rVV10's energies, in the same gap, has (+1/0) shallow, about 0.022 eV from the conduction-band bottom by a hydrogen-like model.", "At a charge of +1, it has 4 Te at 2.65 Å, where Mg had 4 Te at 2.77 Å."], "on_the_method": {"known_error": "Twenty donors' levels were 0.13 eV from measured ones on average, but the eight deeper than 0.1 eV were 0.3 off and the worst 1.2."}}, "run_times": {"this_property": ["Our DFT code, r²SCAN single point, 2 runs (8 atoms): 4 s (36 k-points) and 11 s (147 k-points) on 4 vCPUs.", "Our DFT code, r²SCAN single point with band energies, 2 runs (8 atoms, 36 k-points): 6 s (bands at 17 k-points) and 15 s (bands at 39 k-points) on 4 vCPUs (AMD EPYC).", "Our DFT code, HSE06 single point with band energies (8 atoms, 75 k-points, bands at 3 k-points): 95 s on 16 vCPUs (AMD EPYC).", "Our DFT code, r²SCAN single point with band energies (8 atoms, 75 k-points, bands at 4 k-points): 10 s on 4 vCPUs (AMD EPYC).", "Our DFT code, r²SCAN DFPT Γ-point phonons, permittivity and Born charges with their ground state (8 atoms, 75 k-points, 6×6×6 k-mesh for the density and further k-points of its own for the field's response): 44 s on 16 vCPUs (AMD EPYC).", "pydefect, finite-size charge corrections, 17 runs: 2 to 3 s each on 4 vCPUs (AMD EPYC), summing to 38 s.", "Its runs, timed or not, include those on the perfect crystal, and the semilocal search for the defect's structures."]}}